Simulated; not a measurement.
{"formula": "NiAl2O4", "space_group": "Imma", "property": "vacancy", "of": {"defect": "Ni vacancy", "charge": 0}, "method": {"name": "r²SCAN+U (U = 2.4 eV on Ni) supercell, relaxed in a fixed cell", "program": "dft"}, "notes": ["It is in an antiferromagnetic supercell of 112 atoms that repeats every 11.4 Å.", "With a U, the energy of elemental Ni has a shift that is fitted to measured formation enthalpies.", "In the compound the chemical potential of Ni is at most its element's, and wherever it is lower, the vacancy costs less by as much.", "Only the neutral defect was calculated, though in a crystal with a gap a charged one may cost less.", "The remaining notes are on the crystal's structure and ground state.", "In our tests on oxides of divalent Mn or Ni, the gap in r²SCAN with a U was mostly too narrow, by up to 1.8 eV.", "r²SCAN+U can choose the wrong magnetic order, or give one to a crystal that really has none.", "With a U, an order of the d orbitals can distort a crystal far more than it really does."], "caution": "The crystal's structure or ground state is in some doubt; see the notes after the results.", "values": {"formation_energy_with_its_atom_put_in_its_element_eV": 4.6, "element_as": "Ni's fitted energy", "change_of_net_moment_muB": null}, "structure": {"cell": {"a": 5.693, "b": 5.859, "c": 7.938}, "sites": [["Ni", "4e", 0, 0.25, 0.634], ["Al", "4a", 0, 0, 0], ["Al", "4c", 0.25, 0.25, 0.25], ["O", "8h", 0, 0.0357, 0.2382], ["O", "8i", 0.2213, 0.25, 0.0096]], "relaxed_in": "r²SCAN+U (U = 2.4 eV on Ni)", "starting_structure": "a calculated one from the Materials Project"}, "ground_state": {"method": "r²SCAN+U", "program": "dft", "energy_above_hull_meV_per_atom": 61, "magnetic_order": "antiferromagnetic"}, "notes_on_the_results": {"notes": ["Relaxing moves the nearest atoms: 4 O by between 0.02 Å inwards and 0.10 Å outwards. The distances that shorten by 0.4 Å or more, to under 3.6 Å, are 1 Ni–O from 3.24 to 2.07 Å, 2 Ni–O from 3.40 to 2.12 Å, 4 Al–Ni from 3.38 to 2.88 Å and 3 Ni–O from 4.26 to 3.50 Å. One further Ni atom moves by 1.7 Å.", "It has a net moment of 2.54 μB. This cell's electrons don't divide between the spins in whole numbers, as a lone defect's would, so its moment is unsure. The crystal's gap in r²SCAN+U is 2.99 eV, and the vacancy leaves 3.0 empty states in it, about 0.9 eV above the valence band, and 1.0 holes in the valence band or near it. Further empty levels lie down to about 0.3 eV under the conduction band. Electrons or holes crowd the band of so small a cell, and an estimate of that, 0.02 eV, has been taken off the energy.", "If Ni's charge in the crystal is +2, as was assumed, its vacancy leaves two holes. A U can hold them on single atoms, so relaxations were started with them on chosen atoms, and with none chosen. In the lowest, no single atom with a U takes up much of them. Of the three starts, two ended in that state. The start with none chosen ended with them on no single atom with a U, 0.15 eV higher. No start put a lone hole on a single anion. Other placements may be lower.", "A learned potential (PET-OMat) gave DFT its first guess. It also pushed the atoms around this vacancy to look for other minima, and the lowest that it reached in that way led DFT to the form that counts. Such a search can miss a still lower one. Two further starting structures for DFT had a new bond between two of the vacancy's anions. Those gave no clearly lower form. Also relaxed: the same site from a starting structure with bonded anions, 0.19 eV higher (its largest move is Ni's 0.14 Å); the same site from a starting structure with bonded anions, 0.27 eV higher (its largest move is O's 0.13 Å); the same site from its first guess, 0.32 eV higher (its largest move is O's 0.12 Å).", "The remaining notes are on the crystal's structure and ground state.", "The crystal's relaxation began in space group Fd-3m with 14 atoms in the primitive cell, and didn't keep that symmetry.", "The crystal lies 61 meV per atom above another structure of this formula, one from OQMD in space group P4_122."]}, "run_times": {"this_property": ["The learned potential PET-OMat, relaxations of a supercell with a vacancy (111 atoms, 1 defect position): 48 s on 16 vCPUs (Intel Xeon).", "r²SCAN+U relaxation in a fixed cell, 14 runs (8 k-points, spin-polarised): from 2.9 min (111 atoms, 5 steps) to 22 min (111 atoms, 36 steps) on 16 vCPUs (AMD EPYC), summing to 2.1 h.", "r²SCAN+U single point, 2 runs (28 atoms, spin-polarised): 13 s (64 k-points) and 16 s (32 k-points) on 4 vCPUs.", "r²SCAN+U single point (111 atoms, 16 k-points, spin-polarised): 2.8 min on 16 vCPUs (AMD EPYC).", "Together these used 35 vCPU-hours.", "Its runs, timed or not, include those on the perfect crystal, but not any shared ones behind its element's energy."]}}